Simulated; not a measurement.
{"formula": "Na2Sc2PaS6", "space_group": "C2/m", "property": "refractive index and optical absorption", "method": {"name": "r²SCAN by independent particles, moved to HSE06's gap, without excitons, local fields, phonons or spin–orbit coupling", "program": "dft", "known_error": "In our test on PbTe, whose gap spin–orbit coupling nearly closes, this method falsely made it a solar cell of 28% efficiency."}, "notes": ["Spin–orbit coupling, which is left out, splits a partly filled f shell, and may change the gap and this spectrum markedly.", "The onsets share the error of HSE06's gap. We have no test on such magnets, and in our tests on four magnetic dioxides of actinides HSE06 missed the measured gap by 0.3 eV on average.", "Coordinates of k are in the reciprocal axes of the conventional cell.", "The remaining notes are on the crystal's structure and ground state.", "Few compounds of Pa have been made, so a missing competing phase is likelier than usual.", "A partly filled 5f shell has several states in r²SCAN, and a calculation can end in one that is up to 0.1 eV per atom above the lowest, with another gap and another ranking of the magnetic orders.", "r²SCAN puts the filled 5f levels of protactinium too high and the empty ones too low, so the real gap may be much wider than r²SCAN's.", "The ground state's two gaps alone don't show whether spin–orbit coupling has inverted the bands.", "With spin–orbit coupling a gap in r²SCAN is usually too narrow, unless the bands are inverted, so it needn't be nearer the real one than the gap without.", "r²SCAN can choose the wrong magnetic order, or give one to a crystal that really has none."], "caution": "Some of these results are doubtful; see the notes after them.", "values": {"refractive_index_at_long_wavelengths": 2.32, "electronic_permittivity": 5.36, "refractive_index_at_589_nm": 2.09, "refractive_index_at_589_nm_by_polarisation": {"at 5° from a": 2.04, "along b": 2.1, "nearly perpendicular to the ab plane": 2.15}, "birefringence_at_long_wavelengths": 0.289, "birefringence_at_589_nm": 0.11, "abbe_number": null, "onset_of_direct_absorption_at_1_per_μm_eV": 1.64, "onset_above_band_gap_eV": 0.05, "onset_of_direct_absorption_at_10_per_μm_eV": 1.87, "direct_absorption_at_589_nm_per_μm": 3.5, "efficiency_of_an_ideal_solar_cell_0.5_μm_thick_by_direct_absorption_percent": 26.0}, "structure": {"cell": {"a": 6.64, "b": 11.58, "c": 7.026, "beta": 108.45}, "sites": [["Na", "4g", 0, 0.1663, 0], ["Sc", "4h", 0, 0.3336, 0.5], ["Pa", "2c", 0, 0, 0.5], ["S", "4i", 0.2722, 0, 0.2829], ["S", "8j", 0.242, 0.1742, 0.7161]], "relaxed_in": "r²SCAN", "starting_structure": "a calculated one from the Alexandria database"}, "ground_state": {"method": "r²SCAN", "program": "dft", "energy_above_hull_meV_per_atom": 29, "magnetic_order": "ferromagnetic", "kind_of_order_is_decided_in_this_method": false}, "notes_on_the_results": {"notes": ["Spin–orbit coupling takes much of r²SCAN's gap, so this spectrum, which lacks it, may be far from the real one.", "Every transition is moved up by 1.30 eV, which makes the least direct gap 1.62 eV, as in HSE06. The band gap in HSE06 is 1.59 eV, and without phonons nothing is absorbed between the two.", "The transition across r²SCAN's least direct gap, at the zone-boundary point k = (0, 1, 0), is weak: its Kane energy 2|p|²/m is 0.03 eV, as a mean over polarisations. The first transition at that point whose mean Kane energy is 1 eV or more lies 2.82 eV higher.", "Some polarisation reaches 1 per μm at 1.62 eV, and at 1.72 eV all of them do, a spread of 0.10 eV. The first polarisation lies at 16° from a and the last nearly perpendicular to the ab plane, 77° apart.", "Up to 9 eV, the mean ε₂, smoothed by 0.1 eV, has peaks of 2.4 at 1.9 eV, 0.87 at 2.4 eV, 8.6 at 4.8 eV and 7.5 at 7.0 eV.", "Light of 589 nm lies above the direct gap, so the index there is the real part of a complex one, which we haven't tested and which can change fast with the wavelength. The mean index doesn't rise from 656 nm to 486, where it is 2.50 and 2.24, so it has no Abbe number.", "Sunlight (AM1.5G) offers 25.8 mA/cm² above the band gap of 1.59 eV, of which a film 500 nm thick on a mirror, with no reflection at its front, absorbs 21.9. With only the radiative loss of a perfect absorber with that gap, a film's efficiency would be 26.0%. That is as uncertain as the absorption near the edge.", "The shift exceeds the gap that it corrects, so the strength of the absorption near the edge is uncertain. Where that absorption is strong, the index is uncertain too, even at long wavelengths. In a magnet one shift for all transitions is crude, and those within an ion's own shell, which colour many such crystals, are missing. With Pa, spin–orbit coupling could lower the edge by anything from almost nothing to about 1.2 eV, and no value from this spectrum is corrected for that. If p, d or f levels of Pa form a band edge, spin–orbit coupling mixes them, which can brighten a weak or forbidden transition, though not one that parity forbids, and can shrink the spread between polarisations. r²SCAN misplaces the f levels of Pa, so the transitions from or to them are unreliable.", "The remaining notes are on the crystal's structure and ground state.", "The ground state's moments on protactinium are the spins alone, without the orbital moments that spin–orbit coupling brings. The real moments on protactinium, and their order, may be quite different, or they may vanish.", "The magnetic order is undecided, since the lowest states are too close to rank with confidence."]}, "run_times": {"this_property": ["HSE06 single point with band energies, 2 runs (11 atoms, 30 k-points, bands at 4 k-points, spin-polarised): 3.2 to 4.7 min each on 16 vCPUs (Intel Xeon).", "PBEsol+U single point, 2 runs (11 atoms, 12 k-points, spin-polarised): 14 to 32 s each on 4 vCPUs (Intel Xeon).", "PBEsol+U search for the lowest filling of the orbitals (11 atoms, 12 k-points, spin-polarised, light settings): 29 s on 4 vCPUs (Intel Xeon).", "r²SCAN single point with independent-particle optics, 2 runs (11 atoms, 160 k-points, spin-polarised): 71 s (1 k-point for the optics, 37 empty bands) and 6.7 min (70 empty bands, k·p interpolation between the k-points) on 16 vCPUs (Intel Xeon).", "Together these used 4.3 vCPU-hours."]}}